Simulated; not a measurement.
{"film": "amorphous In–Ga–Zn oxide (In:Ga:Zn = 1:3:2)", "defect": "one added H", "method": "Plane-wave PAW DFT in VASP 6.6.1, with the potentials In_d, Ga_d_GW, Zn, O and H, at 450 eV, in a periodic amorphous cell of about 72 metal atoms, made self-consistent at the one k-point (¼, ¼, ¼). Each run begins with a rough one in PBEsol, which in a charged cell gives a BRMIX warning, as it starts from neutral atoms. Every run is a single point at a structure that r²SCAN relaxed in our DFT code, in a cell that a learned potential had quenched. A defect's structure is a minimum from a search about one site. It needn't be the lowest there, nor its charge the stable one. The cell has one defect for about 100 O, and a uniform background cancels any charge. Its O are matched to the perfect film's by the least movement, which also names any vacant site, and a distance from the defect is from the nearest of that site and its H. r²SCAN and LAK are meta-GGAs, and HSE06 is a screened hybrid. A hyperfine coupling, as ESR or ENDOR sees it, is between the cell's one unpaired electron and a nucleus, with the atoms at rest, scalar relativity and no spin–orbit coupling. It has an isotropic (Fermi contact) part and a dipolar one, and its principal values include both. The core's polarisation is included for O, and left out for the metals. The nuclear g-factors are 5.586 for ¹H, −0.758 for ¹⁷O, 1.231 for ¹¹⁵In, 1.344 for ⁶⁹Ga and 0.350 for ⁶⁷Zn, from PySCF's table. An atom's spin is that within its own sphere, so the atoms' spins add up to less than one, and H's small sphere holds only about 37% of a neutral H atom's. The spread is the share of the atoms over which the spin lies, by the participation ratio of their spins' sizes. The pattern's standard deviation is that in field of all the ESR lines together, resolved splittings included, from the couplings of all the cell's In, Ga and H, taken as those isotopes, over all directions, at a g of 2 and in a much greater field. It isn't one line's width, and where one nucleus gives most of it, ESR may see separate lines. In, Ga and Zn count as bonded to O within 2.65, 2.35 and 2.5 Å, and to H within 2.45, 2.2 and 2.25, and H to O within 1.3.", "film's_making": "The film is modelled by 8 cubic, periodic and stoichiometric cells of 168 atoms, with no surface and no hydrogen of their own. A learned potential cooled each from a melt, at 10 K/ps from 1,900 to 700 K, at no pressure. r²SCAN relaxed the cells to zero pressure, though a cube keeps a shear stress of about 1 GPa, and aged them: it put a vacancy (neutral, and +2) or a proton at each O, or a hydride beside each metal atom, relaxed, undid that and relaxed again, and kept any form that was over 0.04 eV lower with no O–O or metal–metal bond. A wider search can still find lower ones. A sputtered or ALD film isn't made so, and its structure may differ.", "known_errors": "Such a form is almost never the stable one, and many sites have none. Of about 2,100, 99% lay over the mean of the two neighbouring charges in HSE06, and a neutral H atom by 1.7 to 3.2 eV. In eight small radicals in r²SCAN, each element's largest principal values were on average within 3% of those of PySCF with all electrons. In another, whose spin lies in a p orbital of O, r²SCAN's isotropic part there was 50% too large, and HSE06's 4%. At a Zn with spin in its d shell, the core's term that is left out can exceed the isotropic coupling. In six defects' cells in r²SCAN, four k-points moved the largest isotropic coupling by at most 3%, though in three the gap closed, so a larger cell, which wasn't tried, might not hold the electron so. LAK's and HSE06's values are at r²SCAN's structure, and would differ at their own. No second code has repeated a film.", "lab_check": "Against the largest principal values at ten nuclei, of interstitial Zn in ZnSe, H in CaF₂, muonium in MgO and the radicals ZnH, GaO and InO, HSE06's median miss was 5%, with eight within 30%, which passes our bars of 15% and three quarters. r²SCAN's was 5%, and LAK's 6%. But the only Ga and In among them, in GaO and InO, were 46 and 68% too small in HSE06, 30 and 44% in r²SCAN, and 10 and 12% in LAK. We found no measured coupling of a vacancy, or in a film.", "series": "Hyperfine couplings: added H atoms in amorphous In–Ga–Zn oxide (In:Ga:Zn = 1:3:2)", "cell": {"name": "cell 6, site 142", "atoms_with_no_defect": "In12 Ga36 Zn24 O96", "side_Å": 12.77, "film's_density_g/cm³": 5.48}, "charge": "0", "hydrogen_is": "H on metal", "about_this_form": ["This form is a minimum in r²SCAN, but not in HSE06. Relaxing it in HSE06 in our DFT code led to another structure, with a move of 1.5 Å and a formation energy about 2.0 eV lower, whose highest electron lies in the conduction band. All values here, HSE06's included, are at r²SCAN's structure."], "electrons": "one fewer than O²⁻, OH⁻, H⁻ and H₂ need, as with a neutral H atom or a hole on O", "energy_over_the_mean_of_the_two_neighbouring_charges'_forms_(at_−1,_the_one_that_was_searched_as_H⁻_on_metal)_in_HSE06_in_dft,_which_is_positive_if_this_form_is_never_the_stable_one_eV": 1.8, "spin's_spread": {"r²SCAN": 0.028, "LAK": 0.029, "HSE06": 0.025}, "atom_with_the_most_spin_in_its_sphere": {"r²SCAN": "H 168", "LAK": "H 168", "HSE06": "H 168"}, "nuclei,_which_are_any_H_and_the_atoms_with_the_most_spin_or_contact_density": [{"nucleus": "¹H of atom 168", "neighbours_(and_how_many_O_each_metal_has)": "Zn at 1.75 Å (4 O); nearest O at 2.31 and 2.40 Å", "spin_in_s,_p_and_d": {"r²SCAN": "0.270 0.001 0.000", "LAK": "0.270 0.001 0.000", "HSE06": "0.288 0.001 0.000"}, "isotropic_coupling_MHz": {"r²SCAN": 1037, "LAK": 1030, "HSE06": 1091}, "principal_values_MHz": {"r²SCAN": [1035, 1036, 1040], "LAK": [1028, 1028, 1032], "HSE06": [1089, 1090, 1094]}}, {"nucleus": "¹⁷O of atom 141", "neighbours_(and_how_many_O_each_metal_has)": "Ga at 1.88 Å (4 O), Zn at 1.95 Å (4 O), Zn at 2.13 Å (5 O), Zn at 2.25 Å (5 O)", "from_the_defect_Å": 2.31, "in_the_perfect_film": "Ga at 1.88 Å (4 O), Zn at 1.92 Å (4 O), Zn at 2.17 Å (5 O), Zn at 2.23 Å (5 O)", "moved_from_there_Å": 0.08, "spin_in_s,_p_and_d": {"r²SCAN": "0.007 0.144 0.000", "LAK": "0.007 0.154 0.000", "HSE06": "0.007 0.137 0.000"}, "isotropic_coupling_MHz": {"r²SCAN": -57, "HSE06": -53}, "principal_values_MHz": {"r²SCAN": [-29, -29, -112], "LAK": [-36, -36, -119], "HSE06": [-27, -27, -106]}}, {"nucleus": "⁶⁷Zn of atom 49", "neighbours": "O at 1.95, 1.97, 1.99 and 2.16 Å; H at 1.75 Å; nearest metal Ga at 2.85 Å", "from_the_defect_Å": 1.75, "in_the_perfect_film": "O at 1.92, 1.95, 1.96 and 2.12 Å; nearest metal Ga at 2.81 Å", "moved_from_there_Å": 0.16, "spin_in_s,_p_and_d": {"r²SCAN": "-0.009 0.017 0.077", "LAK": "-0.011 0.014 0.081", "HSE06": "-0.007 0.020 0.065"}, "isotropic_coupling_MHz": {"r²SCAN": -48.5, "LAK": -53.0, "HSE06": -39.7}, "principal_values_MHz": {"r²SCAN": [-32.1, -44.9, -68.4], "LAK": [-36.5, -49.1, -73.6], "HSE06": [-22.7, -38.5, -57.8]}}, {"nucleus": "¹⁷O of atom 142", "neighbours_(and_how_many_O_each_metal_has)": "Ga at 1.81 Å (4 O), Ga at 1.84 Å (4 O), Zn at 1.97 Å (4 O)", "from_the_defect_Å": 2.55, "in_the_perfect_film": "Ga at 1.83 Å (4 O), Ga at 1.84 Å (4 O), Zn at 1.95 Å (4 O)", "moved_from_there_Å": 0.06, "spin_in_s,_p_and_d": {"r²SCAN": "0.006 0.046 0.000", "LAK": "0.006 0.048 0.000", "HSE06": "0.007 0.044 0.000"}, "isotropic_coupling_MHz": {"r²SCAN": -56.2, "LAK": -56.8, "HSE06": -54.9}, "principal_values_MHz": {"r²SCAN": [-47.0, -47.1, -74.6], "LAK": [-48.0, -48.1, -74.3], "HSE06": [-46.0, -46.1, -72.5]}}, {"nucleus": "⁶⁷Zn of atom 59", "neighbours": "O at 1.96, 2.04, 2.13, 2.19 and 2.29 Å; nearest metal Zn at 2.77 Å", "from_the_defect_Å": 4.29, "in_the_perfect_film": "O at 1.97, 2.03, 2.17, 2.17 and 2.27 Å; nearest metal Zn at 2.74 Å", "moved_from_there_Å": 0.04, "spin_in_s,_p_and_d": {"r²SCAN": "0.000 0.002 0.006", "LAK": "0.000 0.002 0.007", "HSE06": "0.000 0.002 0.004"}, "isotropic_coupling_MHz": {"r²SCAN": -1.5, "LAK": -1.7, "HSE06": -1.3}, "principal_values_MHz": {"r²SCAN": [0.8, -2.3, -3.2], "LAK": [0.8, -2.5, -3.4], "HSE06": [0.5, -1.9, -2.4]}}, {"nucleus": "⁶⁹Ga of atom 30", "neighbours": "O at 1.81, 1.84, 1.85 and 1.90 Å; nearest metal Ga at 2.81 Å", "from_the_defect_Å": 4.28, "in_the_perfect_film": "O at 1.83, 1.84, 1.86 and 1.90 Å; nearest metal Ga at 2.82 Å", "moved_from_there_Å": 0.03, "spin_in_s,_p_and_d": {"r²SCAN": "0.002 0.004 0.001", "LAK": "0.002 0.003 0.001", "HSE06": "0.002 0.003 0.001"}, "isotropic_coupling_MHz": {"r²SCAN": 33.5, "LAK": 30.8, "HSE06": 29.6}, "principal_values_MHz": {"r²SCAN": [30.3, 30.9, 39.4], "LAK": [27.6, 28.1, 36.6], "HSE06": [26.6, 27.1, 35.2]}}, {"nucleus": "⁶⁹Ga of atom 40", "neighbours": "O at 1.82, 1.89, 1.89 and 1.91 Å; nearest metal Zn at 2.76 Å", "from_the_defect_Å": 2.76, "in_the_perfect_film": "O at 1.81, 1.89, 1.89, 1.92 and 2.35 Å; nearest metal Zn at 2.76 Å", "moved_from_there_Å": 0.02, "spin_in_s,_p_and_d": {"r²SCAN": "-0.001 -0.002 0.000", "LAK": "-0.001 -0.002 -0.001", "HSE06": "-0.001 -0.002 0.000"}, "isotropic_coupling_MHz": {"r²SCAN": -17.9, "LAK": -20.9, "HSE06": -16.6}, "principal_values_MHz": {"r²SCAN": [-17.5, -17.9, -18.3], "LAK": [-20.3, -20.9, -21.5], "HSE06": [-16.2, -16.6, -16.9]}}, {"nucleus": "⁶⁹Ga of atom 12", "neighbours": "O at 1.83, 1.86, 1.88 and 1.93 Å; nearest metal Zn at 2.79 Å", "from_the_defect_Å": 3.61, "in_the_perfect_film": "O at 1.83, 1.85, 1.88 and 1.94 Å; nearest metal Zn at 2.77 Å", "moved_from_there_Å": 0.04, "spin_in_s,_p_and_d": {"r²SCAN": "-0.002 -0.001 0.001", "LAK": "-0.002 -0.002 0.001", "HSE06": "-0.001 -0.001 0.001"}, "isotropic_coupling_MHz": {"r²SCAN": -30.7, "LAK": -38.6, "HSE06": -26.6}, "principal_values_MHz": {"r²SCAN": [-28.9, -31.2, -32.2], "LAK": [-36.7, -39.3, -39.9], "HSE06": [-24.9, -27.0, -28.0]}}], "ESR_pattern's_standard_deviation_mT": {"whole": {"r²SCAN": 18.7, "LAK": 18.6, "HSE06": 19.6}, "without_the_nucleus_that_adds_most": {"r²SCAN": 2.4, "LAK": 2.7, "HSE06": 2.1}}, "run_times": ["r²SCAN single point with spin, and hyperfine couplings, in VASP (169 atoms): 1,714 s on 16 vCPUs (Intel Xeon).", "LAK single point with spin, and hyperfine couplings, in VASP (169 atoms): 2,045 s on 16 vCPUs (AMD EPYC).", "HSE06 single point with spin, and hyperfine couplings, in VASP (169 atoms): 5,106 s on 32 vCPUs (Intel Xeon)."]}